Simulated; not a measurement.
{"formula": "TlCr2V3S8", "space_group": "Cm", "property": "electric field gradients and quadrupole couplings", "method": {"name": "r²SCAN", "program": "dft", "known_error": "In our tests on 74 crystals, none a known magnet or with a U, 83 quadrupole couplings lay typically 10% from the measured ones, but small ones can be far off, and in four salts with nearly degenerate d orbitals Fe's Mössbauer splittings were mostly 1.6 to 3 times too large."}, "notes": ["The gradients are for atoms at rest. Vzz is the tensor's principal value of largest size. A coupling is the size of eQVzz/h, for the isotope's tabulated quadrupole moment Q (Stone, IAEA, INDC(NDS)-0833, 2021). A site's number counts its element's sites in the structure's order.", "Spin–orbit coupling is left out, which can move the gradients at and beside Tl. In our tests it moved some heavy elements' by next to nothing, and Bi's in Bi₂Se₃ by over half.", "We haven't compared a gradient at Tl with measurement, so the known error doesn't cover it.", "The gradients are those of the magnetic state, whose order, uneven filling of the orbitals or slight distortion can give a site a gradient or an asymmetry that the structure's symmetry forbids. Where it makes a site's atoms differ, the largest is given. An NQR line leaves out the hyperfine field of that order, which would split it.", "The remaining notes are on the crystal's structure and ground state.", "r²SCAN can choose the wrong magnetic order, or give one to a crystal that really has none."], "caution": "Some of these results are doubtful; see the notes after them.", "structure": {"cell": {"a": 17.646, "b": 3.478, "c": 8.695, "beta": 104.15}, "sites": [["Tl", "2a", 0, 0, 0], ["Cr", "2a", 0.1981, 0, 0.828], ["Cr", "2a", 0.7883, 0, 0.1621], ["V", "2a", 0.1493, 0, 0.4705], ["V", "2a", 0.4874, 0, 0.5015], ["V", "2a", 0.844, 0, 0.5161], ["S", "2a", 0.0676, 0, 0.6539], ["S", "2a", 0.2575, 0, 0.3406], ["S", "2a", 0.3228, 0, 0.0074], ["S", "2a", 0.4081, 0, 0.682], ["S", "2a", 0.5775, 0, 0.3196], ["S", "2a", 0.664, 0, 0.9832], ["S", "2a", 0.7333, 0, 0.6514], ["S", "2a", 0.9203, 0, 0.3332]], "relaxed_in": "r²SCAN", "starting_structure": "a calculated one from the Materials Project"}, "values": {"sites": {"Tl": {"Vzz_1e21_V_per_m2": -4.56, "asymmetry": 0.13}, "Cr1": {"Vzz_1e21_V_per_m2": -1.07, "asymmetry": 0.52, "isotope": "53Cr", "quadrupole_coupling_size_MHz": 3.88, "highest_NQR_line_MHz": 2.02}, "Cr2": {"Vzz_1e21_V_per_m2": 1.04, "asymmetry": 0.53, "isotope": "53Cr", "quadrupole_coupling_size_MHz": 3.77, "highest_NQR_line_MHz": 1.97}, "V1": {"Vzz_1e21_V_per_m2": 4.89, "asymmetry": 0.96, "Vzz_axis": "at 53° to its shortest bond (to S)", "isotope": "51V", "quadrupole_coupling_size_MHz": 6.15, "highest_NQR_line_MHz": 1.19}, "V2": {"Vzz_1e21_V_per_m2": 3.12, "asymmetry": 0.43, "Vzz_axis": "towards a neighbouring S", "isotope": "51V", "quadrupole_coupling_size_MHz": 3.92, "highest_NQR_line_MHz": 0.825}, "V3": {"Vzz_1e21_V_per_m2": 2.88, "asymmetry": 0.35, "Vzz_axis": "towards a neighbouring S", "isotope": "51V", "quadrupole_coupling_size_MHz": 3.62, "highest_NQR_line_MHz": 0.766}, "S1": {"Vzz_1e21_V_per_m2": 3.75, "asymmetry": 0.32, "isotope": "33S", "quadrupole_coupling_size_MHz": 6.29, "highest_NQR_line_MHz": 3.2}, "S2": {"Vzz_1e21_V_per_m2": -2.56, "asymmetry": 0.05, "isotope": "33S", "quadrupole_coupling_size_MHz": 4.3, "highest_NQR_line_MHz": 2.15}, "S3": {"Vzz_1e21_V_per_m2": -2.0, "asymmetry": 0.47, "isotope": "33S", "quadrupole_coupling_size_MHz": 3.36, "highest_NQR_line_MHz": 1.74}, "S4": {"Vzz_1e21_V_per_m2": -2.19, "asymmetry": 0.47, "isotope": "33S", "quadrupole_coupling_size_MHz": 3.67, "highest_NQR_line_MHz": 1.9}, "S5": {"Vzz_1e21_V_per_m2": -1.55, "asymmetry": 0.92, "isotope": "33S", "quadrupole_coupling_size_MHz": 2.61, "highest_NQR_line_MHz": 1.48}, "S6": {"Vzz_1e21_V_per_m2": -1.75, "asymmetry": 0.56, "isotope": "33S", "quadrupole_coupling_size_MHz": 2.93, "highest_NQR_line_MHz": 1.54}, "S7": {"Vzz_1e21_V_per_m2": -3.13, "asymmetry": 0.16, "isotope": "33S", "quadrupole_coupling_size_MHz": 5.26, "highest_NQR_line_MHz": 2.64}, "S8": {"Vzz_1e21_V_per_m2": 2.56, "asymmetry": 0.14, "isotope": "33S", "quadrupole_coupling_size_MHz": 4.3, "highest_NQR_line_MHz": 2.16}}}, "ground_state": {"method": "r²SCAN", "program": "dft", "energy_above_hull_meV_per_atom": 5, "magnetic_order": "ferrimagnetic"}, "notes_on_the_results": {"notes": ["By Löwdin's projections, V1's d orbitals hold 3.66 electrons, and dxy + dx²−y² − (dxz + dyz)/2 − dz² is +0.34, with z along the axis of Vzz; V2's d orbitals hold 3.72 electrons, and dxy + dx²−y² − (dxz + dyz)/2 − dz² is +0.21, with z along the axis of Vzz; V3's d orbitals hold 3.72 electrons, and dxy + dx²−y² − (dxz + dyz)/2 − dz² is +0.23, with z along the axis of Vzz. These counts move charge from anions to cations, so they compare only between sites with like neighbours, and to about 0.03 electron. A positive imbalance makes Vzz more positive, but uneven p orbitals, which aren't counted, often outweigh it.", "Where the asymmetry is near 1, Vzz's sign and axis say little.", "The remaining notes are on the crystal's structure and ground state.", "The crystal's relaxation began in space group C2/m with 14 atoms in the primitive cell, and didn't keep that symmetry.", "Against the structure on which the magnetic orders were first compared, the lowest one's relaxation shifts atoms by up to 0.14 Å.", "Without a U, the gap in r²SCAN of a compound with moments on an open d shell can be several times too narrow."]}, "run_times": {"this_property": ["r²SCAN single point with electric field gradients (14 atoms, 480 k-points, spin-polarised): 88 s on 16 vCPUs (AMD EPYC).", "r²SCAN single point (14 atoms, 480 k-points, spin-polarised): 2.5 min on 16 vCPUs (AMD EPYC).", "Together these used 64 vCPU-minutes."]}}